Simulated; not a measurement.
{"series": "Loss of F from MF3(OH) as a radical, in the gas", "what_changes": "the central atom, M", "about": "These values are gathered from the members' own records, and the series may have further members that aren't given here. A pair of members is compared in the methods that have both. The methods disagree on it if two put it in opposite orders, each by more than any stated margin, and it's otherwise too close to tell if one is within that margin. Signs are counted likewise. A percentage is null where the mean size is within the margin. Agreement between methods doesn't show that they're right.", "quantities": [{"quantity": "the reaction's enthalpy at 298 K, in kJ/mol", "methods_and_checks": [{"for": ["TiF3(OH)", "ZrF3(OH)", "HfF3(OH)"], "about": "Single points, in Gaussian bases, on PBE0-D3(BJ) structures, with shared vibrational and spin–orbit terms. CCSD(T) is in a triple-zeta basis, with MP2's correction to quadruple zeta. A member may never have been made. The check that follows covers only the members that are marked as within it. On 30 measured transition metals' bond enthalpies (nearly all to F, Cl or methyl, and none of them to Zr or Hf), ωB97M-V is off by a mean of 18 kJ/mol (4.8%), and passes the marks that were set beforehand."}, {"for": ["SiF3(OH)", "GeF3(OH)", "SnF3(OH)"], "about": "Single points, in Gaussian bases, on PBE0-D3(BJ) structures, with shared vibrational and spin–orbit terms. CCSD(T) is in a triple-zeta basis, with MP2's correction to quadruple zeta. A member may never have been made. The check that follows covers only the members that are marked as within it. On 36 measured main-group bond enthalpies (nearly all to H, halogens or alkyls, and none of them to Ga or In), ωB97M-V is off by a mean of 10 kJ/mol (3.1%), and passes the marks that were set beforehand."}], "members": [{"member": "TiF3(OH)", "note": "It's within the check.", "ωB97M-V": 543.2, "PBE0-D3(BJ)": 545.0, "r²SCAN-D4": 584.5, "ωB97M(2)": 553.4, "CCSD(T)": 553.3}, {"member": "ZrF3(OH)", "ωB97M-V": 651.3, "PBE0-D3(BJ)": 637.0, "r²SCAN-D4": 649.1, "ωB97M(2)": 647.2, "CCSD(T)": 648.9}, {"member": "HfF3(OH)", "ωB97M-V": 666.1, "PBE0-D3(BJ)": 649.0, "r²SCAN-D4": 662.0, "ωB97M(2)": 660.5, "CCSD(T)": 673.6}, {"member": "SiF3(OH)", "note": "It's within the check.", "ωB97M-V": 683.1, "PBE0-D3(BJ)": 655.5, "r²SCAN-D4": 664.6, "ωB97M(2)": 677.7, "CCSD(T)": 687.7}, {"member": "GeF3(OH)", "note": "It's within the check.", "ωB97M-V": 514.5, "PBE0-D3(BJ)": 504.1, "r²SCAN-D4": 509.9, "ωB97M(2)": 522.6, "CCSD(T)": 531.4}, {"member": "SnF3(OH)", "note": "It's within the check.", "ωB97M-V": 450.7, "PBE0-D3(BJ)": 436.7, "r²SCAN-D4": 443.9, "ωB97M(2)": 454.7, "CCSD(T)": 457.7}], "agreement": {"margin": 4.0, "all methods": {"on_each_member's_sign": {"agree": 6, "disagree": 0}, "on_each_pair's_order": {"agree": 14, "disagree": 0, "too_close_to_tell": 1}}, "PBE0-D3(BJ) against ωB97M-V": {"on_each_member's_sign": {"agree": 6, "disagree": 0}, "on_each_pair's_order": {"agree": 15, "disagree": 0}, "mean_difference": -13.6, "mean_absolute_difference_as_percent_of_the_mean_size": 2.4, "mean_absolute_difference_in_changes_between_members_as_percent_of_their_mean_size": 9.7}, "r²SCAN-D4 against ωB97M-V": {"on_each_member's_sign": {"agree": 6, "disagree": 0}, "on_each_pair's_order": {"agree": 14, "disagree": 0, "too_close_to_tell": 1}, "mean_difference": 0.85, "mean_absolute_difference_as_percent_of_the_mean_size": 2.2, "mean_absolute_difference_in_changes_between_members_as_percent_of_their_mean_size": 18.2}, "ωB97M(2) against ωB97M-V": {"on_each_member's_sign": {"agree": 6, "disagree": 0}, "on_each_pair's_order": {"agree": 15, "disagree": 0}, "mean_difference": 1.2, "mean_absolute_difference_as_percent_of_the_mean_size": 1.1, "mean_absolute_difference_in_changes_between_members_as_percent_of_their_mean_size": 7.4}, "CCSD(T) against ωB97M-V": {"on_each_member's_sign": {"agree": 6, "disagree": 0}, "on_each_pair's_order": {"agree": 15, "disagree": 0}, "mean_difference": 7.28, "mean_absolute_difference_as_percent_of_the_mean_size": 1.4, "mean_absolute_difference_in_changes_between_members_as_percent_of_their_mean_size": 6.6}}}, {"quantity": "the length of the bond that breaks, in Å", "methods_and_checks": ["Relaxed in PBE0-D3(BJ), in the DFT code. On 33 measured gas-phase bond lengths, PBE0-D3(BJ) is off by a mean of 0.009 Å (0.5%), and passes the marks that were set beforehand."], "members": [{"member": "TiF3(OH)", "PBE0-D3(BJ)": 1.751}, {"member": "ZrF3(OH)", "PBE0-D3(BJ)": 1.901}, {"member": "HfF3(OH)", "PBE0-D3(BJ)": 1.896}, {"member": "SiF3(OH)", "PBE0-D3(BJ)": 1.572}, {"member": "GeF3(OH)", "PBE0-D3(BJ)": 1.698}, {"member": "SnF3(OH)", "PBE0-D3(BJ)": 1.892}]}]}